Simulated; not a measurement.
{"formula": "C4H12N2O10P2V2", "space_group": "P2_1/c", "property": "Bader charges", "method": {"name": "r²SCAN+U+rVV10 (U = 1 eV on V), with Bader's analysis of the density", "program": "our DFT code", "known_error": "In our tests on over 100 crystals, our DFT code's and VASP's mean charges of an element differed by 0.01 e in the median, and by about 0.3 e at most, in perchlorates, where our DFT code's match a calculation with all the electrons."}, "notes": ["Sites are numbered by element in the order of the structure's list, and are given only where an element's atoms differ by 0.05 e or more.", "A Bader charge is not an oxidation state: in a salt it's usually smaller, and in an alloy it also counts how the atoms share the space.", "Our own script averages the atoms' charges, and gives any maximum of the density on a bond between two like atoms of a non-metal or metalloid to those atoms.", "The remaining notes are on the crystal's structure and ground state.", "r²SCAN+U+rVV10 can choose the wrong magnetic order, or give one to a crystal that really has none.", "A U can give moments to a compound with one d electron that really has none, as it does the metal SrVO₃, and VO₂, whose ions really pair."], "caution": "The crystal's structure or ground state is in some doubt; see the notes after the results.", "values": {"mean_charges_e": {"N": -1.12, "H": 0.24, "V": 2.16, "C": 0.28, "P": 3.89, "O": -1.38}, "charges_of_unlike_sites_e": {"H1": 0.11, "H2": 0.1, "H3": 0.07, "H4": 0.48, "H5": 0.53, "H6": 0.13, "O1": -0.9, "O2": -1.51, "O3": -1.5, "O4": -1.52, "O5": -1.49}, "mean_basin_volumes_Å3": {"N": 10.0, "H": 4.5, "V": 8.0, "C": 7.8, "P": 2.7, "O": 15.6}}, "structure": {"cell": {"a": 8.813, "b": 8.188, "c": 8.449, "beta": 111.23}, "sites": [["N", "4e", 0.1388, 0.0695, 0.4745], ["H", "4e", 0.0329, 0.6662, 0.2495], ["H", "4e", 0.0517, 0.7342, 0.0576], ["H", "4e", 0.129, 0.1101, 0.7144], ["H", "4e", 0.1738, 0.5196, 0.9079], ["H", "4e", 0.2252, 0.162, 0.4928], ["H", "4e", 0.2724, 0.5389, 0.2091], ["V", "4e", 0.3398, 0.0374, 0.1758], ["C", "4e", 0.0289, 0.6288, 0.1248], ["C", "4e", 0.15, 0.0065, 0.6439], ["P", "4e", 0.4424, 0.7334, 0.9795], ["O", "4e", 0.1617, 0.1093, 0.1419], ["O", "4e", 0.3215, 0.6501, 0.821], ["O", "4e", 0.3556, 0.6138, 0.5095], ["O", "4e", 0.3981, 0.2173, 0.0425], ["O", "4e", 0.4833, 0.6151, 0.1306]], "relaxed_in": "r²SCAN+U+rVV10 (U = 1 eV on V)", "starting_structure": "a measured one from the Crystallography Open Database"}, "ground_state": {"method": "r²SCAN+U+rVV10", "program": "our DFT code", "energy_above_hull_meV_per_atom": 95, "magnetic_order": "antiferromagnetic", "kind_of_order_is_decided_in_this_method": false}, "notes_on_the_results": {"notes": ["The remaining notes are on the crystal's structure and ground state.", "The magnetic order is undecided, since the lowest states are too close to rank with confidence.", "The gap depends on the order: in r²SCAN+U+rVV10 and on the same k-points, another state, with a net moment of 0.5 μB per formula unit, has a gap that is 0.09 eV narrower."]}, "run_times": {"this_property": ["Our DFT code, r²SCAN+U+rVV10 single point with Bader charges (64 atoms, 72 k-points, spin-polarised): 2.5 min on 16 vCPUs (AMD EPYC)."]}}